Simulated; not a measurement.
{"formula": "BaSrMgAs2", "space_group": "Cmc2_1", "property": "Raman spectrum", "method": {"name": "harmonic modes at Γ, from force constants by displacements in r²SCAN+rVV10, and Born charges and Raman tensors by perturbation theory in r²SCAN, with Placzek's formula for a powder's areas at 532 nm and 300 K, off resonance", "program": "The DFT code, with our own scripts for the modes, their symmetries and their areas", "known_error": "In our tests on 40 insulators, half of 110 measured Raman lines were met within 1.4%, and nine in ten within 7%; the line of largest area was the one that is measured strongest in 8 of 10 crystals (whose spectra we took from memory), and no efficiency was set against a measured one."}, "notes": ["Strongest means of largest area. Widths aren't calculated, and a narrow line may stand taller.", "Only a few kinds of bond are examined in naming a mode's motion, so it may also stretch others.", "Stability away from Γ wasn't calculated.", "The remaining notes are on the crystal's structure and ground state.", "The gap in r²SCAN+rVV10 is typically 20 to 30% too narrow, by our tests."], "caution": "Some of these results are doubtful; see the notes after them.", "structure": {"cell": {"a": 4.466, "b": 16.452, "c": 8.246}, "sites": [["Ba", "4a", 0, 0.0503, 0], ["Sr", "4a", 0, 0.2022, 0.3407], ["Mg", "4a", 0, 0.4037, 0.1393], ["As", "4a", 0, 0.1781, 0.7082], ["As", "4a", 0, 0.4428, 0.8085]], "relaxed_in": "r²SCAN+rVV10", "starting_structure": "a calculated one from the Open Quantum Materials Database"}, "values": {"lines_allowed_by_symmetry": 27, "strongest_line_cm-1": 91, "strongest_line_percent_of_area": 24, "strongest_line_efficiency_1e-9_per_cm_per_sr": 680, "total_efficiency_1e-9_per_cm_per_sr": 2800, "lines": [{"frequency_cm-1": 59, "symmetry": "A1", "area_percent_of_strongest": 39, "kinetic_energy_and_motion": "Ba 53%, As 36%"}, {"frequency_cm-1": 73, "symmetry": "B2", "area_percent_of_strongest": 4, "kinetic_energy_and_motion": "Ba 40%, Sr 30%, As 21%"}, {"frequency_cm-1": 73, "symmetry": "A2", "area_percent_of_strongest": "<1", "kinetic_energy_and_motion": "Sr 55%, Ba 30%, As 15%"}, {"frequency_cm-1": 74, "symmetry": "B1", "area_percent_of_strongest": "<1", "kinetic_energy_and_motion": "Sr 47%, Ba 42%"}, {"frequency_cm-1": 83, "symmetry": "A2", "area_percent_of_strongest": 27, "kinetic_energy_and_motion": "Ba 66%, Sr 21%"}, {"frequency_cm-1": 91, "symmetry": "A1", "area_percent_of_strongest": 100, "kinetic_energy_and_motion": "Sr 38%, Ba 31%, As 24%"}, {"frequency_cm-1": 97, "symmetry": "A1", "area_percent_of_strongest": 31, "kinetic_energy_and_motion": "Sr 45%, Ba 37%, As 17%"}, {"frequency_cm-1": 101, "symmetry": "B2", "area_percent_of_strongest": "<1", "kinetic_energy_and_motion": "Ba 51%, As 41%"}, {"frequency_cm-1": 114, "symmetry": "A2", "area_percent_of_strongest": "<1", "kinetic_energy_and_motion": "As 69%, Sr 16%"}, {"frequency_cm-1": 123, "symmetry": "B1", "area_percent_of_strongest": 3, "kinetic_energy_and_motion": "As 65%, Sr 25%"}, {"frequency_cm-1": 125, "symmetry": "B2", "area_percent_of_strongest": 7, "kinetic_energy_and_motion": "Sr 58%, As 26%"}, {"frequency_cm-1": 126, "symmetry": "A2", "area_percent_of_strongest": "<1", "kinetic_energy_and_motion": "As 91%"}, {"frequency_cm-1": 129, "symmetry": "B2", "area_percent_of_strongest": 17, "kinetic_energy_and_motion": "Sr 43%, Ba 39%, As 18%"}, {"frequency_cm-1": 129, "symmetry": "A1", "area_percent_of_strongest": 45, "kinetic_energy_and_motion": "As 61%, Ba 23%"}, {"frequency_cm-1": 131, "symmetry": "A1", "area_percent_of_strongest": 21, "kinetic_energy_and_motion": "As 51%, Sr 29%"}, {"frequency_cm-1": 133, "symmetry": "B1", "area_percent_of_strongest": 9, "kinetic_energy_and_motion": "As 72%, Ba 22%"}, {"frequency_cm-1": 141, "symmetry": "A1", "area_percent_of_strongest": 49, "kinetic_energy_and_motion": "As 80%"}, {"frequency_cm-1": 147, "symmetry": "B2", "area_percent_of_strongest": 7, "kinetic_energy_and_motion": "As 81%"}, {"frequency_cm-1": 156, "symmetry": "B2", "area_percent_of_strongest": 14, "kinetic_energy_and_motion": "As 69%, Sr 28%"}, {"frequency_cm-1": 161, "symmetry": "B2", "area_percent_of_strongest": 3, "kinetic_energy_and_motion": "As 92%"}, {"frequency_cm-1": 162, "symmetry": "A1", "area_percent_of_strongest": 12, "kinetic_energy_and_motion": "As 69%, Sr 27%"}, {"frequency_cm-1": 175, "symmetry": "A1", "area_percent_of_strongest": 10, "kinetic_energy_and_motion": "Mg 81%, As 16%; stretches Mg–As"}, {"frequency_cm-1": 208, "symmetry": "B2", "area_percent_of_strongest": 2, "kinetic_energy_and_motion": "Mg 79%; stretches Mg–As"}, {"frequency_cm-1": 255, "symmetry": "B2", "area_percent_of_strongest": 2, "kinetic_energy_and_motion": "Mg 90%; stretches Mg–As"}, {"frequency_cm-1": 263, "symmetry": "B1", "area_percent_of_strongest": 2, "kinetic_energy_and_motion": "Mg 85%; stretches Mg–As"}, {"frequency_cm-1": 264, "symmetry": "A1", "area_percent_of_strongest": 7, "kinetic_energy_and_motion": "Mg 87%; stretches Mg–As"}, {"frequency_cm-1": 264, "symmetry": "A2", "area_percent_of_strongest": 1, "kinetic_energy_and_motion": "Mg 85%; stretches Mg–As"}], "optical_modes_by_where_symmetry_allows_them": {"Raman": "5A2", "Raman and infrared": "9A1 + 4B1 + 9B2"}, "mean_electronic_permittivity": 7.85}, "ground_state": {"method": "r²SCAN+rVV10", "program": "dft", "energy_above_hull_meV_per_atom": 50, "magnetic_order": "none"}, "notes_on_the_results": {"notes": ["In the vibration at 91 cm⁻¹, with the largest move of an atom taken as 0.1 Å, the first-order changes of length include 0.00 to +0.07 Å for Mg–As (2.67 to 2.89 Å long, and changing most at 2.80), −0.06 to +0.01 Å for Sr–As (3.06 to 3.28 Å long, and changing most at 3.28) and −0.06 to +0.03 Å for Ba–As (3.20 to 3.39 Å long, and changing most at 3.26).", "For the three strongest lines, the sites with at least 15% of the kinetic energy are: Sr (38%), Ba (31%) and As1 (23%) in the A1 line at 91 cm⁻¹; As2 (68%) in the A1 line at 141 cm⁻¹; As2 (59%) and Ba (23%) in the A1 line at 129 cm⁻¹. An element's sites are numbered in the structure's order.", "With a least direct gap of only 1.43 eV in r²SCAN+rVV10, the Raman strengths are rough, and in our test a gap of 1.2 eV gave ZnO the wrong strongest line. They grow fast as a gap narrows, so any error in the gap shows in them, and a laser of 2.33 eV that is near the real gap, or above it, gives other strengths, by resonance.", "Polar modes are given at their transverse frequencies, with only the Raman area that is scattered within about 15 cm⁻¹ of those. Their longitudinal and oblique waves scatter at other frequencies, up to 287 cm⁻¹, and are left out of the lines, the total and the shares.", "The remaining notes are on the crystal's structure and ground state.", "The crystal lies 50 meV per atom above another structure of this formula, one built by analogy with a form of BaCaMgAs₂, in space group Cmc2_1 too but with its atoms arranged differently."]}, "run_times": {"this_property": ["r²SCAN+rVV10 finite-difference Γ-point phonons with their ground state (10 atoms, 80 k-points): 67 s on 16 vCPUs (AMD EPYC).", "r²SCAN DFPT permittivity and Born charges with their ground state (10 atoms, 80 k-points, further k-points of its own for the field's response): 1.7 min on 16 vCPUs (Intel Xeon).", "r²SCAN DFPT Raman tensors and χ⁽²⁾ with their ground state (10 atoms, 75 k-points, 726-point k-mesh for the density and further k-points of its own for the field's response): 9.5 min on 16 vCPUs (Intel Xeon).", "Together these used 3.3 vCPU-hours."]}}